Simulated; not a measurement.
{"formula": "Tl2PuO2F4", "space_group": "C2/m", "property": "relaxed structure and formation energy", "method": {"name": "r²SCAN+U (U = 1 eV on Pu)", "program": "dft", "known_error": "On 18 oxides and halides of Np and Pu in our tests, each left out of the fit of its elements' energies, it missed measured formation enthalpies by 0.04 eV per atom on average, but, partly against estimated enthalpies, it put some halides 0.05 to 0.27 too low."}, "notes": ["A learned potential took the relaxation's first steps, and DFT finished it. No distortion of lower symmetry was looked for, except any that an order of spins or orbitals brings, so the crystal may be unstable against one.", "The values with spin–orbit coupling rest on a further run, with no atom moved and the spins started along c. All the others leave it out.", "The hull is built from a list of measured and predicted phases of these elements, in the same method. Most of those were relaxed by a learned potential and then loosely by DFT, which in a few left the potential's cell as it was.", "The energies of the metals with a U, and of O₂, F₂ and Cl₂, each have a shift that is fitted to measured formation enthalpies.", "The density takes Pu's mass number as 244.", "The formation energy is relative to hcp Tl, Pu's fitted energy, O₂'s fitted energy and F₂'s fitted energy.", "Our list of phases has no other structure of this formula, so none was compared.", "The moments on plutonium are the spins alone, without the orbital moment, which opposes the spin and is usually as large or larger. The real moments on plutonium, and their order, may be quite different, or they may vanish.", "Plutonium has no stable isotope, so this crystal is radioactive.", "The formation energy isn't corrected for spin–orbit coupling.", "In our tests on NpO₂ and PuO₂, the gap in r²SCAN+U was 0.9 to 1.4 eV too narrow (against the measured gaps in McCleskey et al., J. Appl. Phys. 113, 013515, 2013).", "r²SCAN+U can choose the wrong magnetic order, or give one to a crystal that really has none."], "caution": "Some of these results are doubtful; see the notes after them.", "structure": {"cell": {"a": 10.446, "b": 6.414, "c": 4.781, "beta": 90.68}, "sites": [["Tl", "4i", 0.3457, 0, 0.6755], ["Pu", "2a", 0, 0, 0], ["O", "4i", 0.1332, 0, 0.2299], ["F", "8j", 0.0859, 0.2592, 0.7602]], "relaxed_in": "r²SCAN+U (U = 1 eV on Pu)", "before_relaxation": {"source": "a calculated one from the Alexandria database", "space_group": "C2/m", "cell": {"a": 10.775, "b": 6.462, "c": 4.895, "beta": 91.13}, "sites": [["Tl", "4i", 0.3394, 0, 0.6625], ["Pu", "2a", 0, 0, 0], ["O", "4i", 0.133, 0, 0.2313], ["F", "8j", 0.0895, 0.2509, 0.7726]]}}, "values": {"formation_energy_eV_per_atom": -2.534, "energy_above_hull_meV_per_atom": 88, "band_gap_eV": 2.14, "gap_is_direct": false, "least_direct_gap_eV": 2.2, "density_g_per_cm3": 7.89, "volume_Å3_per_atom": 17.79, "magnetic_order": "ferromagnetic", "kind_of_order_is_decided_in_this_method": false, "net_moment_μB_per_formula_unit": 2.0, "band_gap_with_spin_orbit_eV": 2.04, "dimensions_of_bonding": 2, "is_polar": false, "nearest_neighbours_Å": {"Pu–O": 1.76, "Pu–F": 2.22, "Tl–F": 2.7}, "neighbours": {"Tl": "8 F at 2.70 to 3.21 Å", "Pu": "2 O at 1.76 Å (180° apart) and 4 F at 2.22 Å [PuO₂F₄ octahedron, uneven bonds, angles 83 to 97°]", "O": "1 Pu at 1.76 Å", "F": "1 Pu at 2.22 Å and 4 Tl at 2.70 to 3.21 Å"}, "shortest_distances_of_other_pairs_Å": {"Tl–O": 3.06, "Tl–Tl": 3.65, "Tl–Pu": 3.9}, "lowest_mixture_of_other_formulas": [{"formula": "TlPuF5", "space_group": "P2_1/c", "share_of_atoms": 0.389, "formation_energy_eV_per_atom": -3.383, "structure_is_by_analogy": true}, {"formula": "Tl2O3", "space_group": "Ia-3", "share_of_atoms": 0.278, "formation_energy_eV_per_atom": -0.872, "structure_is_from": "the Materials Project"}, {"formula": "Tl2PuF6", "space_group": "Cmcm", "share_of_atoms": 0.25, "formation_energy_eV_per_atom": -3.053, "structure_is_by_analogy": true}, {"formula": "PuO2", "space_group": "Fm-3m", "share_of_atoms": 0.083, "formation_energy_eV_per_atom": -3.613, "structure_is_from": "the Materials Project"}], "energy_above_that_mixture_meV_per_atom": 88}, "notes_on_the_results": {"notes": ["The lowest orders that were compared lie within 1 meV per magnetic atom of each other, so in this method the crystal would order only below about 10 K, if at all, unless other pairs of spins couple more strongly.", "Through its 8 F, Tl shares faces with 2 Tl, edges with 6 Tl and 3 Pu, and corners with 4 Tl and 2 Pu. Through its 2 O and 4 F, Pu shares edges with 6 Tl, and corners with 4 Tl.", "The strongest bonds, judged by their lengths, form layers, and the shortest contact between those is Tl–O at 3.06 Å.", "The magnetic order is undecided, since the lowest states are too close to rank with confidence.", "Occupations of the f shells' natural orbitals, out of 1 for each spin, with U = 1 eV on Pu: Pu, majority 0.99 × 2, 0.68, 0.35, 0.34, 0.10, 0.09 and minority 0.60, 0.25 × 2, 0.10, 0.08, 0.04, 0.01. These 5f orbitals are found without spin–orbit coupling, which would mix them, so the real states are combinations of them.", "The electrons with a U may settle in several states, and this is the lowest that a search found in this cell.", "The band gap runs from the top of the valence bands at the zone-boundary point k = (1, 0, −0.5) in the minority spin to the bottom of the conduction bands at the zone-boundary point k = (0.5, 0.5, −0.5) in the other. The least direct gap within one spin lies at the zone-boundary point k = (0.5, 0.5, −0.5). Here k is in the reciprocal axes of the conventional cell."]}, "run_times": {"relaxation_and_ground_state": ["The learned potential PET-OMat, first guess at the structure, which DFT may not use (9 atoms): 9 s on 4 vCPUs (AMD EPYC).", "r²SCAN+U single point, 10 runs: from 10 s (9 atoms, 60 k-points, light settings) to 51 s (18 atoms, 32 k-points, spin-polarised, light settings) on 4 vCPUs (Intel Xeon), summing to 5.2 min.", "r²SCAN+U single point, 3 runs (spin-polarised): from 12 s (18 atoms, 32 k-points, light settings) to 43 s (18 atoms, 30 k-points, light settings) on 16 vCPUs (Intel Xeon), summing to 83 s.", "r²SCAN+U search for the lowest filling of the orbitals, 2 runs (9 atoms, 18 k-points, spin-polarised, light settings): 16 to 47 s each on 4 vCPUs (Intel Xeon).", "r²SCAN+U relaxation, 4 runs (spin-polarised): from 39 s (18 atoms, 126 k-points, 2 steps) to 2.3 min (9 atoms, 50 k-points, 15 steps) on 16 vCPUs, summing to 4.3 min.", "r²SCAN+U single point with band energies, 3 runs (9 atoms, 252 k-points, spin-polarised): from 27 s (bands at 117 k-points) to 28 s (bands at 15 k-points) on 16 vCPUs (Intel Xeon), summing to 82 s.", "r²SCAN+U single point with band energies (9 atoms, 32 k-points, bands at 15 k-points, spin-polarised): 16 s on 4 vCPUs (Intel Xeon).", "r²SCAN+U+SOC single point with band energies (9 atoms, 32 k-points, bands at 15 k-points): 31 s on 16 vCPUs (Intel Xeon).", "Together these used 2.5 vCPU-hours."]}}